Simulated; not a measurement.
{"subject": "Diffusion of one Pt adatom on W(110) under 3% of biaxial compression", "series": ["Adatoms on W(110) under 3% of biaxial compression, in which the adatom changes", "Pt adatoms on W(110), under strain, in which the biaxial strain changes"], "substrate": "The cell has W₆₄ and one adatom, in 10.62 × 10.62 Å at 109°, and is 22.2 Å high. It was cut from the bcc crystal (a = 3.162 Å in r²SCAN+rVV10), with close-packed rows along x, and its lowest 32 atoms are held. The clean slab was relaxed in each semilocal method, also from one random shake, which found nothing lower by over 0.02 eV. No other reconstruction was tried, whatever the real face does.", "method": {"r²SCAN+rVV10": "Plane-wave PAW in the DFT code, with a cutoff of 570 eV (the middle of a smooth one), 3 × 3 k-points centred on Γ, Gaussian smearing of 0.15 eV extrapolated to zero, and a dipole correction. Sites and saddles were run without spin, unless a test of each found a lower magnetic state. Each site and saddle is converged to 0.03 eV/Å on DFT's own forces, and each saddle's DFT curvature along its path is negative or nearly zero, unless a doubt says otherwise. Forces had an SCF tolerance of 1e-6 eV an atom, which is looser than the default. Each energy had the default, and the program's search for lower electronic states.", "PBEsol": "Converged in the same way at its own lattice constant (-0.2%), with a cutoff of 420 eV. Its points began at r²SCAN+rVV10's, and it had no search of its own for other sites or paths.", "RPBE": "Converged in the same way at its own lattice constant (+1.1%), with a cutoff of 420 eV. Its points began at r²SCAN+rVV10's, and it had no search of its own for other sites or paths.", "search": "The learned potential PET-MAD-S v1.6.0, corrected to this case's 10 r²SCAN+rVV10 points, proposed the structures. From 6 unlike places it found 1 site and traced 2 paths between sites, and 2 exchanges with one surface atom, of which DFT followed the lowest if it came within about 0.6 eV of the hops. Every energy here is DFT's, but which sites a saddle joins, and the stability of each point in other directions, rest on that corrected potential. An exchange that DFT didn't follow can still end far below the adatom's lowest site.", "left_out": "The energies have no zero-point or thermal part, and no spin–orbit coupling. The cell is neutral, and the surface has no defects but those named."}, "known_errors": ["No measurement on a strained, capped, alloyed or partly covered metal was compared. Against 87 measured barriers on flat faces, mostly of metals, r²SCAN+rVV10's median error is 26% (0.08 eV), more often too high than too low, which misses our mark of 20%. Between cases that share an adatom or a substrate and differ by over 0.1 eV, it has the right order in 169 of 186 pairs, with a mean error of 47% of the mean difference. The measurements have errors too, and those of different laboratories sometimes differ severalfold. On the 67 that all three have, the median errors are 25% in r²SCAN+rVV10, 26% in PBEsol and 19% in RPBE.", "Against 26 measured adsorption energies of metal atoms, nearly all on metals, r²SCAN+rVV10's median error is 26% (0.53 eV; always guessing the measured median gives 15%), and it binds too strongly in 21. That misses our mark of 10%.", "A harder search from other starts, begun on another potential, was made for 24 random cases of this sort. It changed none of 31 barriers by over 0.03 eV, and 2 more had a value in only one of the searches. Rearranged structures are only met by chance, and it met one over 0.1 eV below the usual search's lowest in 1 of those cases. In one its lowest site was 1.6 eV (20%) higher.", "In 15 random cases on flat metals, two more layers with a finer k-mesh and more vacuum changed barriers by a mean of 0.01 eV (2% of their mean size) and at most 0.03 eV, and adsorption energies by a mean of 0.04 eV (1% or less of their mean size) and at most 0.14 eV. In 1 case the larger cell gave no barrier. In one more the two cells' lowest sites were unlike structures, 2.8 eV apart.", "In 11 random cases on flat metals, a wider cell changed barriers by a mean of 0.01 eV (3% of their mean size) and at most 0.07 eV, and adsorption energies by a mean of 0.04 eV (1% of their mean size) and at most 0.11 eV. In one more the two cells' lowest sites were unlike structures, 1.1 eV apart."], "meanings": "An adsorption energy is from the clean slab and the free atom, and is negative where the atom binds. A barrier for hopping is the highest saddle on the lowest route that was found from the adatom's lowest site to a copy of it, less that site's energy. A structure counts as rearranged, and not as a site, if an atom of the slab has left its place, or if the adatom lies over 2 Å below where it would touch the slab from above (by covalent radii).", "energies_eV": {"barrier for hopping, in the easiest direction": {"r²SCAN+rVV10": 0.693, "PBEsol": 0.663, "RPBE": 0.589}, "adsorption energy": {"r²SCAN+rVV10": -6.851, "PBEsol": -7.046, "RPBE": -5.865}}, "agreement_between_methods": ["The barrier for hopping spans 0.104 eV among these 3 methods, or 16% of their mean size.", "The adsorption energy spans 1.181 eV among these 3 methods, or 18% of their mean size.", "They agree on the sign of each energy that more than one of them gives."], "rates_per_second": {"about": "At 25, 100, 250 and 400 °C, for crossing one copy of that saddle from the site that its barrier counts from, by transition-state theory with no tunnelling or recrossing. Every method takes r²SCAN+rVV10's prefactors, which treat the adatom alone, on a held slab, as a quantum harmonic oscillator. The prefactors haven't been checked against measurements, and an error of 0.1 eV in a barrier changes a rate 49-fold at 25 °C and 5.6-fold at 400 °C.", "hopping, in the easiest direction": {"prefactor": "1.0e12, 1.0e12, 1.0e12, 1.0e12 (from vibrations of 1.0, 2.6 and 4.7 THz at the site, and 2.5 and 4.8 THz across the saddle)", "r²SCAN+rVV10": "1.9e0, 4.4e2, 2.1e5, 6.5e6", "PBEsol": "6.2e0, 1.1e3, 4.1e5, 1.1e7", "RPBE": "1.1e2, 1.1e4, 2.1e6, 3.9e7", "fastest_over_slowest": "57, 25, 10, 6"}}, "routes_in_r²SCAN+rVV10": {"barrier for hopping, in the easiest direction": "Routes of this height span the whole plane. On the corrected potential one of them has 1 move, of 2.7 Å, and advances by (2.7, 0.0) Å."}, "sites_and_saddles_in_r²SCAN+rVV10": {"lowest site": {"place": "a long bridge (the lattice's own site)", "nearest_neighbours_A": "2 W at 2.52, 2 W at 2.87", "height_over_the_clean_slab's_outermost_atom_A": 1.96, "most_displaced_atom_of_the_slab": "W, by 0.08 Å", "adatom's_Bader_charge_e": -0.76, "adatom's_Hirshfeld_moment_muB": 0.0, "change_in_the_work_function_eV": -0.34, "atoms_around_the_adatom_A": "Pt 0.00 0.00 0.00; W -0.93 -1.31 -1.94; W 0.93 1.32 -1.94; W 1.75 -1.24 -1.90; W -1.76 1.24 -1.90; W 0.00 0.00 -4.16"}, "saddle of the hop": {"energy_over_the_lowest_site_eV": 0.693, "place": "a short bridge", "nearest_neighbours_A": "2 W at 2.47", "height_over_the_clean_slab's_outermost_atom_A": 2.06, "most_displaced_atom_of_the_slab": "W, by 0.06 Å", "adatom's_Bader_charge_e": -0.72, "adatom's_Hirshfeld_moment_muB": 0.0, "change_in_the_work_function_eV": -0.28, "adatom's_rough_share_of_the_motion_along_the_path": 0.95, "atoms_around_the_adatom_A": "Pt 0.00 0.00 0.00; W 1.38 0.01 -2.04; W -1.39 0.00 -2.04; W -0.44 -2.50 -2.02; W 0.44 2.50 -2.02; W 2.22 -2.51 -2.05; W -2.22 2.51 -2.05"}}, "clean_surface": {"work_function_eV": {"r²SCAN+rVV10": 5.13, "PBEsol": 5.03, "RPBE": 4.82}, "top_layer's_d_band_centre_from_the_Fermi_level_eV": {"r²SCAN+rVV10": {"W": -0.04}}}, "free_atom": {"moment_muB": {"r²SCAN+rVV10": 2.0, "PBEsol": 2.0, "RPBE": 2.0}, "has_fractional_occupations_in": ["PBEsol"]}, "run_times": ["r²SCAN+rVV10 relaxation of a bulk metal in the DFT code (1 atoms): 9 s on 8 vCPUs (AMD EPYC).", "r²SCAN+rVV10 relaxation of a clean slab (64 atoms): 330 s on 16 vCPUs (AMD EPYC).", "search for sites and paths on the learned potential PET-MAD-S v1.6.0 (65 atoms): 92 s on 8 vCPUs (Intel Xeon).", "r²SCAN+rVV10 single points that steer the search in the DFT code, 2 runs (65 atoms): 19 s each on one H100.", "search for sites and paths on the learned potential PET-MAD-S v1.6.0, corrected to the DFT points so far, 2 runs (65 atoms): 144 to 171 s each on 8 vCPUs (AMD EPYC, Intel Xeon).", "r²SCAN+rVV10 points that settle a minimum, and its search for lower states, in the DFT code (65 atoms): 42 s on one H100.", "r²SCAN+rVV10 points that settle a saddle, and its search for lower states, in the DFT code (65 atoms): 52 s on one H100.", "r²SCAN+rVV10 single point of a clean slab, with the search for lower states, in the DFT code (64 atoms): 715 s on 16 vCPUs (Intel Xeon).", "r²SCAN+rVV10 states of a free atom in the DFT code (1 atoms): 323 s on 8 vCPUs (AMD EPYC).", "r²SCAN+rVV10 single points for the adatom's vibrations in the DFT code, 2 runs (65 atoms): 27 to 29 s each on one H100.", "PBEsol relaxation of a bulk metal in the DFT code (1 atoms): 8 s on 8 vCPUs (AMD EPYC).", "PBEsol relaxation of a clean slab, 2 runs (64 atoms): 25 to 230 s each on 16 vCPUs (AMD EPYC, Intel Xeon 6975P-C).", "PBEsol single point of a clean slab, with the search for lower states, in the DFT code (64 atoms): 453 s on 16 vCPUs (Intel Xeon).", "PBEsol states of a free atom in the DFT code (1 atoms): 16 s on 8 vCPUs (AMD EPYC).", "PBEsol points that settle a minimum, and its search for lower states, in the DFT code (65 atoms): 29 s on one H100.", "PBEsol points that settle a saddle, and its search for lower states, in the DFT code (65 atoms): 29 s on one H100.", "RPBE relaxation of a bulk metal in the DFT code (1 atoms): 7 s on 8 vCPUs (AMD EPYC).", "RPBE relaxation of a clean slab, 2 runs (64 atoms): 37 to 636 s each on 16 vCPUs (Intel Xeon, Intel Xeon Platinum 8375C).", "RPBE single point of a clean slab, with the search for lower states, in the DFT code (64 atoms): 576 s on 16 vCPUs (Intel Xeon).", "RPBE states of a free atom in the DFT code (1 atoms): 24 s on 8 vCPUs (AMD EPYC).", "RPBE points that settle a minimum, and its search for lower states, in the DFT code (65 atoms): 37 s on one H100.", "RPBE points that settle a saddle, and its search for lower states, in the DFT code (65 atoms): 40 s on one H100."]}